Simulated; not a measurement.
{"formula": "Ce3MgAlS7", "space_group": "P6_3", "property": "a calculation that gave no result", "of": {"calculation": "harmonic phonons", "settings": {"functional": "r2SCAN", "listed": true}}, "method": {"name": "harmonic phonons, for the crystal as relaxed in r²SCAN", "program": "dft"}, "notes": ["The remaining notes are on the crystal's structure and ground state.", "r²SCAN leaves the 4f electron of trivalent Ce at the Fermi level, which can make an insulator a metal. A partly filled 4f shell has several states in r²SCAN, and a calculation can end in one that is up to 0.1 eV per atom above the lowest.", "r²SCAN can choose the wrong magnetic order, or give one to a crystal that really has none."], "caution": "The crystal's structure or ground state is in some doubt; see the notes after the results.", "structure": {"cell": {"a": 10.133, "c": 6.116}, "sites": [["Ce", "6c", 0.1421, 0.3767, 0], ["Mg", "2a", 0, 0, 0.2965], ["Al", "2b", "1/3", "2/3", 0.42], ["S", "2b", "1/3", "2/3", 0.7839], ["S", "6c", 0.0918, 0.2361, 0.5537], ["S", "6c", 0.1008, 0.5809, 0.2723]], "relaxed_in": "r²SCAN", "starting_structure": "a calculated one from the Materials Project"}, "ground_state": {"method": "r²SCAN", "program": "dft", "energy_above_hull_meV_per_atom": 0, "magnetic_order": "ferromagnetic", "kind_of_order_is_decided_in_this_method": false}, "notes_on_the_results": {"notes": ["It was stopped before it finished.", "The remaining notes are on the crystal's structure and ground state.", "The magnetic order is undecided, since the runs disagree on how the lowest states rank.", "Beside the open 4f shell of trivalent Ce, the gap in r²SCAN usually opens at the 4f levels, and one of this size was typically a third of HSE06's in our tests."]}, "run_times": {"this_calculation": ["r²SCAN single point, with its SCF unconverged, 167 runs (spin-polarised): from 14 min (24 atoms, 128 k-points) to 3.4 h (48 atoms, 4×4×4 k-mesh) on 16 vCPUs, summing to 246 h.", "r²SCAN single point (24 atoms, 128 k-points, spin-polarised): 16 min on 16 vCPUs (AMD EPYC).", "r²SCAN single point (24 atoms, 128 k-points, spin-polarised): 49 min on 32 vCPUs (AMD EPYC).", "PBEsol+U single point, with its SCF unconverged (24 atoms, 36 k-points, spin-polarised): 14 min on 4 vCPUs (AMD EPYC).", "PBEsol+U single point (24 atoms, 36 k-points, spin-polarised): 7.8 min on 16 vCPUs (AMD EPYC).", "Together these used 3974 vCPU-hours."]}}